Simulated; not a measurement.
{"formula": "La2Pd3Ge", "space_group": "Fmmm", "property": "optical response and colour of a metal", "method": {"name": "r²SCAN", "program": "dft", "known_error": "In our tests on 21 metals, its reflectance near 633 nm missed the measured one by 4 percentage points in the median, but by 19 to 28 in copper, TiN and AuAl₂, and in an earlier test by 38 in VN."}, "notes": ["The spectrum is that of independent particles, without local fields or spin–orbit coupling. The free electrons' damping isn't calculated, but taken as 0.1 eV. The transitions between bands are smeared by 0.1 eV, and their lifetimes, which would smooth peaks and dips, are left out.", "A reflectance is a flat surface's at normal incidence, and the colour is that of its mirror reflection in daylight. They and ε are means over polarisations. The film is free-standing and has that mean ε, and the sunlight is AM1.5G. The sphere is far smaller than the wavelength, and a value for a range is a mean over photon energy.", "r²SCAN misplaces the f levels of La, so the transitions from or to them are unreliable.", "The lowest plasmon is taken as the first energy at which ε₁ rises through zero with an ε₂ under 2, or under 5 if that zero is sharp. The strongest peak of energy loss can lie far higher. Over 8 eV ε₁ often grazes zero, so the plasmon can be many eV wide, and another zero could have counted. Its energy hasn't been tested against measurement."], "structure": {"cell": {"a": 7.984, "b": 8.84, "c": 15.519}, "sites": [["La", "8f", 0.25, 0.25, 0.25], ["La", "8g", 0.2487, 0, 0], ["Pd", "8i", 0, 0, 0.1738], ["Pd", "16m", 0, 0.2403, 0.4143], ["Ge", "8i", 0, 0, 0.3334]], "relaxed_in": "r²SCAN", "starting_structure": "a calculated one from the Alexandria database"}, "values": {"unscreened_plasma_energy_of_free_electrons_eV": 2.71, "least_unscreened_plasma_energy_over_polarisations_eV": 2.08, "polarisation_of_plasmon_and_onset": "along c", "lowest_plasmon_eV": 10.88, "interband_onset_eV": null, "reflectance_percent": {"450 nm": 47, "550 nm": 44, "633 nm": 50, "650 nm": 51}, "permittivity_at_633_nm": {"ε1": -1.7, "ε2": 14}, "interband_ε2": {"0.5 eV": 70, "0.75 eV": 47, "1 eV": 36, "1.25 eV": 26, "1.5 eV": 19, "2 eV": 14, "3 eV": 11, "5 eV": 7.0}, "plasmonic_quality_−ε1/ε2_at_633_nm": 0.12, "colour_CIELAB": {"L*": 74, "a*": 4, "b*": -1, "C*": 4}, "sunlight_absorbed_by_an_opaque_piece_percent": 44, "daylight_through_a_10_nm_film_percent": 34, "width_of_hyperbolic_range_eV": 0.0, "absorption_of_a_small_sphere_in_water_um2_per_um3": {"400 to 700 nm": 19, "700 to 1350 nm": 6.3}, "mean_interband_ε2_from_800_to_2500_nm": 37}, "ground_state": {"method": "r²SCAN", "program": "dft", "energy_above_hull_meV_per_atom": 73, "magnetic_order": "none"}, "notes_on_the_results": {"notes": ["The free electrons' plasma energy is 2.71 eV (2.1 along a, 2.8 along b and 3.1 along c). The plasmon is given for light polarised along c, where the crystal conducts best. That polarisation's ε₁ first rises through zero at 2.28 eV, but with an ε₂ of 11 that is too damped to count as a plasmon. The lowest zero that is sharp, or has little loss, is the plasmon at 10.88 eV.", "For light polarised along c, the ε₂ of the transitions between bands is already over 1 at 0.3 eV, the lowest energy that is looked at, so no onset is given. A clear window, in which it stays under 1 just above the plasmon, is looked for only where the plasmon lies under 5 eV.", "At 633 nm, depending on the polarisation, it reflects 46% along a, 51% along b and 54% along c, a contrast of 8 points.", "The absorption of a small sphere of it in water has no strong, clear peak between 0.5 and 5 eV, but rises to 75 μm² per μm³ by 5 eV. The sphere's plasmon needs ε₁ near −3.5 and a small ε₂.", "From 1.96 eV to 3.46 eV, ε₁ is negative for one polarisation and positive for another, and that is the widest of several such stretches. But to count as hyperbolic it has to be larger in size than ε₂ in both, and no such range is 0.05 eV wide. Within that stretch it comes nearest at 2.80 eV, where ε is 2.9 + 13i along a, −2.7 + 12i along b and −0.54 + 13i along c."]}, "run_times": {"this_property": ["r²SCAN single point with independent-particle optics (12 atoms, 243 k-points, 246 bands, k·p interpolation between the k-points): 7.6 min on 4 vCPUs (Intel Xeon)."]}}